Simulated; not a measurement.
{"material": "amorphous Sn₀.₈Zr₀.₂O₂ on monolayer MoSe₂", "family": "amorphous insulators on monolayer channels", "design": {"channel": "MoSe2", "host": "Sn", "guest": "Zr", "share": 0.2, "nitrogen": 0}, "what": "one cell of amorphous Sn₀.₈Zr₀.₂O₂", "formula": "Sn28Zr7O70", "method": "Quenched from the melt with the learned potential PET-MAD, which also gave the vibrations, and relaxed with its cell in r²SCAN (our DFT code). The gap with vibrations is from one snapshot, so its difference from the gap at rest is noisy. A gap is at Γ. It passes over one filled level for every 20 anions, and up to as many empty ones that are spread over fewer than ten atoms. The optical permittivity is from r²SCAN in VASP.", "check_against_measurements": {"summary": "This method failed its check, against 20 barriers for holes by photoemission on MoS₂ and WS₂ of one or more layers. A change of insulator was 1.31 eV off (root mean square), where 0.5 was allowed and predicting no change gives 1.28. The values were 1.0 eV off, and the worst, one each of TiO₂ and ZnO, 2.5 eV. Three changes of channel on silica were 0.95 eV off, against 0.57. Six conduction edges by internal photoemission were from 0.4 eV too low to 1.4 eV too high. These figures are from before hydrogen was tethered to the anions in the melt. The channel's gap, which the barrier for electrons subtracts, is unchecked, as are the density, the permittivity and the bonds.", "properties": {}}, "caveats": ["By our own rule, a cell is partly crystallised if its cations' strongest Bragg peak is over half a perfect crystal's. Glassy ones have 0.15 to 0.4 of it, and some lie between.", "The hybrid's gaps of these glasses can miss those of real films by about 2 eV either way. Silica's is 9.9 eV against a measured 8.9 (Afanas'ev and Stesmans, 2000)."], "quench_ps": 14.4, "partly_crystallised": false, "density_g_cm3": 6.034, "optical_permittivity_zz": 4.081, "gap_ev": {"r2scan": 2.027, "hse06": 3.08, "dielectric_dependent_pbe0": 3.772, "dielectric_dependent_pbe0_with_vibrations": 3.446}, "cations": {"Sn": {"anions_around": 5.679, "median_bond_angstrom": 2.06}, "Zr": {"anions_around": 7.143, "median_bond_angstrom": 2.201}}, "largest_force_left_ev_angstrom": 0.044, "structure_from_learned_potential": {"lattice_angstrom": [[11.203, 0.0, 0.0], [0.0, 11.203, 0.0], [0.0, 0.0, 11.203]], "sites_fractional": [["Sn", 0.7965, 0.67, 0.0747], ["O", 0.6035, 0.4708, 0.312], ["O", 0.4121, 0.1373, 0.9875], ["Sn", 0.2825, 0.4575, 0.3425], ["O", 0.8938, 0.0481, 0.9268], ["O", 0.0861, 0.0653, 0.5783], ["O", 0.459, 0.6349, 0.0621], ["O", 0.8322, 0.9462, 0.6556], ["O", 0.0196, 0.9159, 0.1527], ["O", 0.6115, 0.9749, 0.099], ["O", 0.4531, 0.4023, 0.9767], ["O", 0.8193, 0.0857, 0.1726], ["O", 0.7042, 0.5203, 0.0277], ["O", 0.9981, 0.2879, 0.5079], ["Zr", 0.7453, 0.4894, 0.8471], ["Sn", 0.064, 0.9652, 0.991], ["Zr", 0.553, 0.4958, 0.1471], ["O", 0.9267, 0.5595, 0.4564], ["Sn", 0.4219, 0.338, 0.6483], ["Sn", 0.0376, 0.6961, 0.8396], ["O", 0.1886, 0.7065, 0.7348], ["Sn", 0.8773, 0.2, 0.0399], ["Sn", 0.7236, 0.9323, 0.4986], ["O", 0.1691, 0.6637, 0.5037], ["O", 0.264, 0.2396, 0.676], ["O", 0.4272, 0.875, 0.1215], ["O", 0.5938, 0.296, 0.1181], ["Sn", 0.9265, 0.4404, 0.5804], ["O", 0.6932, 0.9357, 0.3121], ["O", 0.2395, 0.7218, 0.1816], ["O", 0.1282, 0.7454, 0.9887], ["O", 0.7465, 0.5992, 0.6881], ["Sn", 0.7923, 0.7798, 0.7338], ["Sn", 0.2968, 0.1345, 0.829], ["O", 0.0965, 0.451, 0.6685], ["Zr", 0.1135, 0.5856, 0.1163], ["O", 0.3497, 0.4782, 0.7486], ["O", 0.6899, 0.2214, 0.3433], ["O", 0.6582, 0.7871, 0.6004], ["Sn", 0.5538, 0.2524, 0.9379], ["Sn", 0.1555, 0.9916, 0.4271], ["O", 0.8509, 0.0513, 0.4328], ["Sn", 0.6163, 0.3593, 0.4429], ["Sn", 0.3486, 0.0406, 0.1423], ["Sn", 0.4264, 0.9973, 0.4266], ["Zr", 0.277, 0.741, 0.3578], ["O", 0.1379, 0.0437, 0.8365], ["Sn", 0.2382, 0.5617, 0.6319], ["O", 0.0444, 0.0941, 0.3246], ["O", 0.9899, 0.215, 0.7554], ["Zr", 0.985, 0.0455, 0.7307], ["Sn", 0.0399, 0.3671, 0.8399], ["Sn", 0.5764, 0.8347, 0.2169], ["Sn", 0.9911, 0.7177, 0.4876], ["O", 0.6834, 0.8561, 0.8526], ["O", 0.9917, 0.8734, 0.8409], ["O", 0.2792, 0.9518, 0.2971], ["O", 0.4881, 0.2568, 0.5053], ["O", 0.0806, 0.8356, 0.3822], ["O", 0.379, 0.6014, 0.38], ["O", 0.29, 0.4171, 0.525], ["O", 0.366, 0.9886, 0.7511], ["O", 0.2649, 0.1991, 0.1553], ["O", 0.3755, 0.7495, 0.8673], ["O", 0.0494, 0.5322, 0.9102], ["O", 0.0476, 0.1474, 0.0612], ["O", 0.8545, 0.8173, 0.4208], ["O", 0.2614, 0.5341, 0.9953], ["Sn", 0.0964, 0.2342, 0.2143], ["O", 0.9458, 0.6234, 0.1462], ["O", 0.9237, 0.2878, 0.2352], ["O", 0.4557, 0.2265, 0.7856], ["O", 0.8072, 0.8466, 0.1024], ["O", 0.5706, 0.586, 0.8182], ["O", 0.4018, 0.6859, 0.6265], ["O", 0.7853, 0.3486, 0.5044], ["O", 0.6975, 0.1458, 0.986], ["O", 0.1787, 0.3102, 0.3584], ["O", 0.8503, 0.674, 0.8915], ["O", 0.2063, 0.2886, 0.9016], ["O", 0.8969, 0.3512, 0.9588], ["O", 0.6525, 0.6778, 0.1893], ["O", 0.4654, 0.8259, 0.3601], ["Sn", 0.2877, 0.3573, 0.0506], ["Sn", 0.8678, 0.2219, 0.3921], ["O", 0.2929, 0.8834, 0.5203], ["O", 0.1519, 0.5653, 0.2952], ["O", 0.2854, 0.1168, 0.4572], ["O", 0.2427, 0.9542, 0.0235], ["Sn", 0.413, 0.568, 0.8987], ["O", 0.9543, 0.7187, 0.6677], ["Sn", 0.3097, 0.7786, 0.0313], ["Sn", 0.5734, 0.6313, 0.6421], ["Zr", 0.6374, 0.1363, 0.1932], ["Sn", 0.3225, 0.8299, 0.7025], ["O", 0.5487, 0.4656, 0.5815], ["O", 0.6575, 0.3446, 0.8306], ["O", 0.1276, 0.3931, 0.1256], ["O", 0.8867, 0.4296, 0.7482], ["Sn", 0.1714, 0.2429, 0.5285], ["O", 0.3813, 0.417, 0.1997], ["O", 0.4771, 0.0836, 0.2671], ["Zr", 0.8944, 0.9388, 0.2693], ["Sn", 0.7399, 0.9615, 0.9772], ["O", 0.5686, 0.0151, 0.526]]}, "structure_after_r2scan": {"lattice_angstrom": [[11.378, -0.01, 0.017], [-0.01, 11.052, 0.146], [0.017, 0.146, 11.123]], "sites_fractional": [["Sn", 0.794, 0.6689, 0.0759], ["O", 0.6003, 0.4705, 0.3136], ["O", 0.4128, 0.133, 0.9869], ["Sn", 0.2805, 0.4596, 0.3391], ["O", 0.8926, 0.0494, 0.9266], ["O", 0.0869, 0.0664, 0.5794], ["O", 0.4591, 0.6348, 0.0616], ["O", 0.8331, 0.9467, 0.6561], ["O", 0.0205, 0.9114, 0.1549], ["O", 0.611, 0.9709, 0.1], ["O", 0.4511, 0.401, 0.9747], ["O", 0.8184, 0.0837, 0.1743], ["O", 0.7029, 0.5193, 0.029], ["O", 0.9975, 0.2875, 0.503], ["Zr", 0.7472, 0.488, 0.8484], ["Sn", 0.0691, 0.9599, 0.9923], ["Zr", 0.551, 0.4937, 0.1476], ["O", 0.9278, 0.5595, 0.4559], ["Sn", 0.4199, 0.3394, 0.6446], ["Sn", 0.0378, 0.6984, 0.8383], ["O", 0.187, 0.7089, 0.7309], ["Sn", 0.8806, 0.1973, 0.0414], ["Sn", 0.7241, 0.9347, 0.4991], ["O", 0.1705, 0.6621, 0.4978], ["O", 0.2652, 0.2389, 0.675], ["O", 0.4246, 0.8696, 0.1298], ["O", 0.5902, 0.2951, 0.1177], ["Sn", 0.9272, 0.4354, 0.5798], ["O", 0.6929, 0.9335, 0.3146], ["O", 0.2329, 0.72, 0.1859], ["O", 0.127, 0.7505, 0.9871], ["O", 0.7447, 0.6, 0.688], ["Sn", 0.7918, 0.7788, 0.7352], ["Sn", 0.2969, 0.1342, 0.8306], ["O", 0.0984, 0.446, 0.6648], ["Zr", 0.1075, 0.5844, 0.117], ["O", 0.3494, 0.4785, 0.7478], ["O", 0.6924, 0.2223, 0.3412], ["O", 0.6568, 0.7914, 0.6024], ["Sn", 0.5521, 0.2511, 0.9371], ["Sn", 0.1578, 0.995, 0.4288], ["O", 0.8517, 0.0517, 0.4326], ["Sn", 0.6187, 0.3553, 0.4452], ["Sn", 0.3493, 0.039, 0.1429], ["Sn", 0.4284, 0.0056, 0.433], ["Zr", 0.2813, 0.751, 0.3591], ["O", 0.1381, 0.0455, 0.8375], ["Sn", 0.237, 0.5615, 0.6317], ["O", 0.0447, 0.0935, 0.3245], ["O", 0.9925, 0.2186, 0.7525], ["Zr", 0.984, 0.0457, 0.7324], ["Sn", 0.0413, 0.3676, 0.8409], ["Sn", 0.5741, 0.8334, 0.2236], ["Sn", 0.9931, 0.7174, 0.4888], ["O", 0.6867, 0.8553, 0.8557], ["O", 0.9921, 0.876, 0.8396], ["O", 0.2773, 0.9533, 0.2979], ["O", 0.4866, 0.2558, 0.5037], ["O", 0.0785, 0.8411, 0.3854], ["O", 0.3768, 0.606, 0.3692], ["O", 0.2914, 0.4205, 0.5226], ["O", 0.3648, 0.9913, 0.7482], ["O", 0.2639, 0.1975, 0.1532], ["O", 0.3725, 0.7522, 0.8682], ["O", 0.0548, 0.5327, 0.9089], ["O", 0.0483, 0.1448, 0.0611], ["O", 0.8552, 0.815, 0.4223], ["O", 0.2633, 0.541, 0.9952], ["Sn", 0.0977, 0.2336, 0.2126], ["O", 0.9417, 0.619, 0.1452], ["O", 0.9255, 0.2879, 0.2295], ["O", 0.4559, 0.2277, 0.7845], ["O", 0.8108, 0.8459, 0.1023], ["O", 0.5701, 0.5877, 0.8184], ["O", 0.4039, 0.6878, 0.627], ["O", 0.7856, 0.3456, 0.5059], ["O", 0.6964, 0.1467, 0.9884], ["O", 0.1804, 0.307, 0.3575], ["O", 0.852, 0.6728, 0.8923], ["O", 0.2082, 0.2896, 0.9], ["O", 0.8967, 0.3517, 0.958], ["O", 0.6503, 0.6774, 0.1891], ["O", 0.4651, 0.832, 0.3692], ["Sn", 0.2872, 0.3594, 0.0483], ["Sn", 0.8679, 0.2238, 0.3883], ["O", 0.2921, 0.885, 0.5226], ["O", 0.1393, 0.5489, 0.2914], ["O", 0.2871, 0.1192, 0.4597], ["O", 0.2455, 0.9524, 0.0247], ["Sn", 0.4137, 0.5698, 0.8965], ["O", 0.9544, 0.7184, 0.6681], ["Sn", 0.3108, 0.7727, 0.0358], ["Sn", 0.5736, 0.6325, 0.6412], ["Zr", 0.6379, 0.1334, 0.1933], ["Sn", 0.3228, 0.8305, 0.7031], ["O", 0.5503, 0.4654, 0.5808], ["O", 0.6584, 0.344, 0.8299], ["O", 0.1257, 0.3906, 0.1159], ["O", 0.8898, 0.4356, 0.7488], ["Sn", 0.169, 0.2443, 0.5306], ["O", 0.3792, 0.4156, 0.1988], ["O", 0.4775, 0.0832, 0.2665], ["Zr", 0.8972, 0.9358, 0.2716], ["Sn", 0.7405, 0.9623, 0.9787], ["O", 0.5728, 0.0211, 0.5264]]}, "run_times": ["r²SCAN and HSE06 on the channel in our DFT code, 2 runs (3 to 12 atoms): 10 to 58 s each on 16 vCPUs (AMD EPYC).", "melt, quench and vibrations of the glass with PET-MAD, 6 runs (105 atoms): 1,659 to 2,196 s each on 4 vCPUs (AMD EPYC).", "r²SCAN relaxation of the glass in our DFT code, 6 runs (105 atoms): 96 to 334 s each on 16 vCPUs (AMD EPYC, Intel Xeon).", "levels of the glass in our DFT code, once with HSE06 and twice with dielectric-dependent PBE0, 6 runs (105 atoms): 301 to 720 s each on 16 vCPUs (AMD EPYC, Intel Xeon).", "melt and quench of the film with PET-MAD, 16 runs (147 atoms): 1,055 to 3,185 s each on 4 vCPUs (AMD EPYC, Intel Xeon).", "relaxation of the sheet on the film with PET-MAD and D3, 16 runs (183 atoms): 414 to 853 s each on 4 vCPUs (AMD EPYC).", "r²SCAN+rVV10 relaxation of the stack in our DFT code, 16 runs (183 atoms): 95 to 271 s each on 16 vCPUs (AMD EPYC, Intel Xeon)."]}